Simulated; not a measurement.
{"formula": "Mg3Pd4Zn4", "space_group": "I4/mmm", "property": "relaxed structure and formation energy", "method": {"name": "r²SCAN", "program": "dft", "known_error": "On alloys and other crystals with few anions or none in our tests, it missed measured formation enthalpies by 0.05 eV per atom and volumes by 1.5% on average. Its competing phases and elements may have used any of our builds. Put on one zero, their energies agreed within 0.13 meV per atom in nine of ten, but about one magnetic run in fifty ended in another state."}, "notes": ["The hull is built from a list of measured and predicted phases of these elements, in the same method. Most of those were relaxed by a learned potential and then loosely by DFT, which in a few left the potential's cell as it was.", "In our tests the cohesive energies of 22 transition metals missed by 0.4 eV per atom on average, and a compound carries its elements' errors in proportion.", "The states at the Fermi level are averaged over about 0.1 eV.", "A label such as Mg1 counts that element's sites, in the structure's order.", "The formation energy is relative to hcp Mg, fcc Pd (ferromagnetic in r²SCAN, unlike the real metal; the moments lower that metal by about 10 meV per Pd atom) and hcp Zn.", "Our list of phases has no other structure of this formula, so none was compared."], "structure": {"cell": {"a": 3.165, "c": 33.256}, "sites": [["Mg", "2a", 0, 0, 0], ["Mg", "4e", 0, 0, 0.3598], ["Pd", "4e", 0, 0, 0.1869], ["Pd", "4e", 0, 0, 0.4515], ["Zn", "4e", 0, 0, 0.0885], ["Zn", "4e", 0, 0, 0.2714]], "relaxed_in": "r²SCAN", "before_relaxation": {"source": "a calculated one from the Alexandria database", "space_group": "Immm", "cell": {"a": 3.074, "b": 3.413, "c": 32.712}, "sites": [["Mg", "2a", 0, 0, 0], ["Mg", "4i", 0, 0, 0.3603], ["Pd", "4i", 0, 0, 0.1857], ["Pd", "4i", 0, 0, 0.4515], ["Zn", "4i", 0, 0, 0.0891], ["Zn", "4i", 0, 0, 0.2717]]}}, "values": {"formation_energy_eV_per_atom": -0.51, "energy_above_hull_meV_per_atom": 50, "cohesive_energy_eV_per_atom": 3.0, "band_gap_eV": 0.0, "states_at_fermi_level_per_eV_per_atom": 0.32, "unenhanced_sommerfeld_coefficient_mJ_per_K2_per_mol_of_atoms": 0.75, "density_g_per_cm3": 7.58, "volume_Å3_per_atom": 15.15, "magnetic_order": "none", "dimensions_of_bonding": 3, "is_polar": false, "nearest_neighbours_Å": {"Pd–Zn": 2.6, "Mg–Pd": 2.72}, "neighbours": {"Mg1": "8 Pd at 2.76 Å, 2 Zn at 2.94 Å and 4 Mg at 3.17 Å", "Mg2": "5 Pd (4 at 2.72 and 1 at 3.05 Å), 5 Zn (4 at 2.82 and 1 at 2.94 Å) and 4 Mg at 3.17 Å", "Pd1": "5 Zn (4 at 2.63 and 1 at 2.81 Å) and 4 Mg at 2.72 Å", "Pd2": "4 Zn at 2.60 Å and 5 Mg (4 at 2.76 and 1 at 3.05 Å)", "Zn1": "4 Pd at 2.60 Å and 5 Mg (4 at 2.82 and 1 at 2.94 Å)", "Zn2": "5 Pd (4 at 2.63 and 1 at 2.81 Å), 4 Zn at 2.65 Å and 1 Mg at 2.94 Å"}, "shortest_distances_of_other_pairs_Å": {"Pd–Pd": 3.17}, "lowest_mixture_of_other_formulas": [{"formula": "MgPd2Zn", "space_group": "P4/mmm", "share_of_atoms": 0.5, "formation_energy_eV_per_atom": -0.67, "structure_is_from": "OQMD"}, {"formula": "Mg2PdZn3", "space_group": "R-3m", "share_of_atoms": 0.409, "formation_energy_eV_per_atom": -0.409, "structure_is_from": "Alexandria"}, {"formula": "MgPd4Zn3", "space_group": "P4/mmm", "share_of_atoms": 0.091, "formation_energy_eV_per_atom": -0.634, "structure_is_from": "Alexandria"}], "energy_above_that_mixture_meV_per_atom": 50}, "notes_on_the_results": {"notes": ["DFT reaches this structure both by itself and after a learned potential has taken the relaxation's first steps. No distortion of lower symmetry was looked for, except any that an order of spins or orbitals brings, so the crystal may be unstable against one.", "The crystal's relaxation began in space group Immm with 11 atoms in the primitive cell, and ended within 0.03 Å of the higher symmetry of space group I4/mmm.", "No lower state came from starting with parallel spins."]}, "run_times": {"relaxation_and_ground_state": ["The learned potential PET-MAD, first guess at the structure, which DFT may not use (11 atoms): 14 s on 4 vCPUs (AMD EPYC).", "r²SCAN single point, 5 runs (11 atoms): from 14 s (240 k-points, light settings) to 22 s (240 k-points, spin-polarised, light settings) on 4 vCPUs (AMD EPYC), summing to 90 s.", "r²SCAN relaxation, 2 runs (11 atoms): 13 s (240 k-points, 8 steps) and 20 s (512 k-points, 7 steps) on 16 vCPUs (AMD EPYC).", "r²SCAN relaxation, 2 runs (11 atoms, 81 k-points): 15 s (2 steps) and 29 s (9 steps) on 4 vCPUs (AMD EPYC).", "r²SCAN single point with band energies (11 atoms, 320 k-points, bands at 270 k-points): 16 s on 16 vCPUs (AMD EPYC).", "Together these used 23 vCPU-minutes."]}}